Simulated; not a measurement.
{"formula": "ThI3Cl", "space_group": "C2/m", "property": "electric field gradients and quadrupole couplings", "method": {"name": "r²SCAN+rVV10", "program": "dft", "known_error": "In our tests on 74 crystals, 83 quadrupole couplings of various elements lay typically 10% from the measured ones, and within 25% four times in five, though small ones can be far off."}, "notes": ["The gradients are for atoms at rest. Vzz is the tensor's principal value of largest size. A coupling is the size of eQVzz/h, for the isotope's tabulated quadrupole moment Q (Stone, IAEA, INDC(NDS)-0833, 2021). A site's number counts its element's sites in the structure's order.", "Spin–orbit coupling is left out, which can move the gradients at and beside Th and I. In our tests it moved some heavy elements' by next to nothing, and Bi's in Bi₂Se₃ by over half.", "We haven't compared a gradient at Th with measurement, so the known error doesn't cover it.", "The remaining notes are on the crystal's structure and ground state.", "The gap of a halide in r²SCAN+rVV10 is typically 25 to 35% too narrow, by our tests.", "With spin–orbit coupling a gap in r²SCAN+rVV10 is usually too narrow, so it needn't be nearer the real one than the gap without."], "caution": "Some of these results are doubtful; see the notes after them.", "structure": {"cell": {"a": 11.418, "b": 9.696, "c": 7.701, "beta": 99.55}, "sites": [["Th", "4i", 0.1874, 0, 0.4428], ["I", "4i", 0.3069, 0, 0.1312], ["I", "8j", 0.1216, 0.3088, 0.3247], ["Cl", "4i", 0.0565, 0, 0.7176]], "relaxed_in": "r²SCAN+rVV10", "starting_structure": "a calculated one, made by putting other elements into a structure from the Materials Project or the Crystallography Open Database and relaxing it with the learned potential PET-OMat"}, "values": {"sites": {"Th": {"Vzz_1e21_V_per_m2": -14.4, "asymmetry": 0.27, "isotope": "229Th", "quadrupole_coupling_size_MHz": 1082, "highest_NQR_line_MHz": 320}, "I1": {"Vzz_1e21_V_per_m2": 8.16, "asymmetry": 0.89, "isotope": "127I", "quadrupole_coupling_size_MHz": 136, "highest_NQR_line_MHz": 36.6}, "I2": {"Vzz_1e21_V_per_m2": 16.9, "asymmetry": 0.84, "isotope": "127I", "quadrupole_coupling_size_MHz": 281, "highest_NQR_line_MHz": 76.4}, "Cl": {"Vzz_1e21_V_per_m2": 4.83, "asymmetry": 0.95, "Vzz_axis": "at 42° to its shortest bond (to Th)", "isotope": "35Cl", "quadrupole_coupling_size_MHz": 9.55, "highest_NQR_line_MHz": 5.44}}}, "ground_state": {"method": "r²SCAN+rVV10", "program": "dft", "energy_above_hull_meV_per_atom": 59, "magnetic_order": "none"}, "notes_on_the_results": {"notes": ["By Löwdin's projections, Cl's p orbital along the axis of Vzz holds 1.72 electrons, and the two across it 1.82 each on average. These counts move charge from anions to cations, so they compare only between sites with like neighbours, and to about 0.03 electron. In our tests an imbalance of under 0.2 electron followed the gradient poorly.", "Where the asymmetry is near 1, Vzz's sign and axis say little.", "The remaining notes are on the crystal's structure and ground state.", "The crystal lies 59 meV per atom above another structure of this formula, one from our own calculations in space group P2_1/c."]}, "run_times": {"this_property": ["r²SCAN+rVV10 single point with electric field gradients (10 atoms, 108 k-points): 7 s on 16 vCPUs (AMD EPYC).", "r²SCAN+rVV10 single point (10 atoms, 108 k-points): 22 s on 16 vCPUs (Intel Xeon).", "Together these used 7.7 vCPU-minutes."]}}